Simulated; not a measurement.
{"formula": "Cs2SiTe2Se", "space_group": "C2/m", "property": "spin–orbit splittings at the band edges", "method": {"name": "r²SCAN with spin–orbit coupling", "program": "dft", "known_error": "In our tests on 11 semiconductors with no atom heavier than tellurium, r²SCAN's split-off energies were typically 5% under the measured ones (in Carrier and Wei, arXiv:cond-mat/0403409), while its gaps are usually too narrow, and its spin splittings have had only one test against measurement (Sakano et al., arXiv:1205.3005)."}, "notes": ["The bands, and so the gap, were made self-consistent with spin–orbit coupling, with no atom moved.", "The crystal has an inversion, which with time reversal keeps every level twofold, so no band's spins are split.", "Coordinates of k are in the reciprocal axes of the conventional cell.", "The remaining notes are on the crystal's structure and ground state.", "The gap in r²SCAN+rVV10 is typically 20 to 30% too narrow, by our tests."], "values": {"r²SCAN_gap_without_the_coupling_eV": 2.06, "r²SCAN_gap_with_the_coupling_eV": 1.95, "valence_top_at": "zone-boundary point k = (1, 0, −0.5)", "conduction_bottom_at": "zone-boundary point k = (1, 0, −0.5)", "valence_spin_splitting_meV": 0, "valence_spin_splitting_coefficient_α_eV_Å": 0, "conduction_spin_splitting_meV": 0, "conduction_spin_splitting_coefficient_α_eV_Å": 0}, "structure": {"cell": {"a": 14.877, "b": 7.654, "c": 10.807, "beta": 125.78}, "sites": [["Cs", "4i", 0.0831, 0, 0.3466], ["Cs", "4i", 0.2825, 0, 0.172], ["Si", "4i", 0.393, 0, 0.8271], ["Te", "4i", 0.2056, 0, 0.7655], ["Te", "4i", 0.4023, 0, 0.6078], ["Se", "4g", 0, 0.2731, 0]], "relaxed_in": "r²SCAN+rVV10", "starting_structure": "a calculated one from the Open Quantum Materials Database"}, "ground_state": {"method": "r²SCAN+rVV10", "program": "dft", "energy_above_hull_meV_per_atom": 1, "magnetic_order": "none"}, "notes_on_the_results": {"notes": ["Without the coupling, neither edge is a threefold level that lies clear of the other bands, so no split-off energy is given."]}, "run_times": {"this_property": ["r²SCAN single point (12 atoms, 24 k-points): 20 s on 4 vCPUs (Intel Xeon).", "r²SCAN single point (12 atoms, 96 k-points): 12 s on 16 vCPUs (Intel Xeon).", "r²SCAN single point with band energies, 2 runs (12 atoms, 24 k-points): 11 s (bands at 60 k-points) and 12 s (bands at 32 k-points) on 16 vCPUs (Intel Xeon).", "r²SCAN single point with band energies (12 atoms, 24 k-points, bands at 27 k-points): 45 s on 4 vCPUs (Intel Xeon).", "r²SCAN+SOC single point with band energies (12 atoms, 24 k-points, with a search for the band edges over many further k-points): 23 s on 16 vCPUs (Intel Xeon).", "Together these used 20 vCPU-minutes."]}}